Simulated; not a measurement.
{"formula": "LaGdTl6", "space_group": "P4/mmm", "property": "relaxed structure and formation energy", "method": {"name": "r²SCAN", "program": "our DFT code", "known_error": "On alloys and other crystals with few anions or none in our tests, it missed measured formation enthalpies by 0.05 eV per atom and volumes by 1.5% on average. Its competing phases and elements may have used any of our builds. Put on one zero, their energies agreed within 0.13 meV per atom in nine of ten, but about one magnetic run in fifty ended in another state."}, "notes": ["A learned potential took the relaxation's first steps, and DFT finished it. No distortion of lower symmetry was looked for, except any that an order of spins or orbitals brings, so the crystal may be unstable against one.", "The values with spin–orbit coupling rest on a further run, with no atom moved and the spins started along c. All the others leave it out. In our tests on six compounds, our DFT code and VASP differed by 0.01 eV per atom on average in the coupling's effect on the formation energy.", "The hull is built from a list of measured and predicted phases of these elements, in the same method. Most of those were relaxed by a learned potential and then loosely by DFT, which in a few left the potential's cell as it was.", "Without spin–orbit coupling, which lowers free atoms of Tl, Pb, Bi and Po, the cohesive energy is too high.", "The states at the Fermi level are averaged over about 0.1 eV.", "A label such as Tl1 counts that element's sites, in the structure's order.", "The formation energy is relative to double hcp La, ferromagnetic hcp Gd and hcp Tl.", "Our list of phases has no other structure of this formula, so none was compared.", "r²SCAN can choose the wrong magnetic order in a metal."], "values": {"formation_energy_eV_per_atom": -0.366, "energy_above_hull_meV_per_atom": 0, "cohesive_energy_eV_per_atom": 2.92, "band_gap_eV": 0.0, "states_at_fermi_level_per_eV_per_atom": 0.51, "unenhanced_sommerfeld_coefficient_mJ_per_K2_per_mol_of_atoms": 1.21, "density_g_per_cm3": 11.39, "volume_Å3_per_atom": 27.75, "magnetic_order": "antiferromagnetic", "kind_of_order_is_decided_in_this_method": true, "net_moment_μB_per_formula_unit": 0.0, "formation_energy_with_spin_orbit_eV_per_atom": -0.408, "band_gap_with_spin_orbit_eV": 0.0, "states_at_fermi_level_with_spin_orbit_per_eV_per_atom": 0.61, "dimensions_of_bonding": 3, "is_polar": false, "nearest_neighbours_Å": {"Gd–Tl": 3.36, "Tl–Tl": 3.36, "La–Tl": 3.4}, "neighbours": {"La": "12 Tl (4 at 3.40 and 8 at 3.44 Å) [cuboctahedron]", "Gd": "12 Tl (8 at 3.36 and 4 at 3.40 Å) [cuboctahedron]", "Tl1": "4 La at 3.40 Å and 8 Tl at 3.44 Å [cuboctahedron]", "Tl2": "8 Tl at 3.36 Å and 4 Gd at 3.40 Å [cuboctahedron]", "Tl3": "2 Gd at 3.36 Å, 8 Tl (2 at 3.36, 4 at 3.40 and 2 at 3.44 Å) and 2 La at 3.44 Å [cuboctahedron]"}, "lowest_mixture_of_other_formulas": [{"formula": "GdTl3", "space_group": "Pm-3m", "share_of_atoms": 0.5, "formation_energy_eV_per_atom": -0.3, "structure_is_from": "the Materials Project"}, {"formula": "LaTl3", "space_group": "Pm-3m", "share_of_atoms": 0.5, "formation_energy_eV_per_atom": -0.429, "structure_is_from": "the Materials Project"}], "energy_above_that_mixture_meV_per_atom": -1}, "structure": {"cell": {"a": 4.806, "c": 9.612}, "sites": [["La", "1a", 0, 0, 0], ["Gd", "1b", 0, 0, 0.5], ["Tl", "1c", 0.5, 0.5, 0], ["Tl", "1d", 0.5, 0.5, 0.5], ["Tl", "4i", 0, 0.5, 0.2557]], "relaxed_in": "r²SCAN", "before_relaxation": {"source": "a guess, made by putting other elements into another crystal's structure, and relaxing or resizing it with learned potentials", "space_group": "P4/mmm", "cell": {"a": 4.813, "c": 9.574}, "sites": [["La", "1a", 0, 0, 0], ["Gd", "1b", 0, 0, 0.5], ["Tl", "1c", 0.5, 0.5, 0], ["Tl", "1d", 0.5, 0.5, 0.5], ["Tl", "4i", 0, 0.5, 0.256]]}}, "notes_on_the_results": {"notes": ["The relaxed crystal is itself among the listed phases, one built by analogy with a form of LaYIn₆."]}, "run_times": {"relaxation_and_ground_state": ["The learned potential PET-OMat, first guess at the structure, which DFT may not use (8 atoms): 9 s on 4 vCPUs (AMD EPYC).", "Our DFT code, r²SCAN single point, 8 runs (spin-polarised): from 9 s (8 atoms, 75 k-points) to 39 s (8 atoms, 400 k-points) on 4 vCPUs (Intel Xeon), summing to 2.6 min.", "Our DFT code, r²SCAN single point, 5 runs (16 atoms, spin-polarised): from 11 s (100 k-points, light settings) to 23 s (200 k-points) on 16 vCPUs (Intel Xeon), summing to 85 s.", "Our DFT code, r²SCAN relaxation, 3 runs (spin-polarised, 4 steps): from 15 s (8 atoms, 400 k-points) to 25 s (8 atoms, 192 k-points) on 16 vCPUs (Intel Xeon), summing to 60 s.", "Our DFT code, r²SCAN single point with band energies (16 atoms, 200 k-points, bands at 60 k-points, spin-polarised): 45 s on 16 vCPUs (Intel Xeon).", "Our DFT code, r²SCAN single point with density of states (16 atoms, 75 k-points, 600-point k-mesh for the density of states, spin-polarised): 61 s on 16 vCPUs (Intel Xeon).", "Our DFT code, r²SCAN+SOC single point with density of states (16 atoms, 75 k-points, 600-point k-mesh for the density of states): 2.3 min on 16 vCPUs (Intel Xeon).", "Together these used 1.9 vCPU-hours."]}}